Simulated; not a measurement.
{"formula": "AuSn2As3", "space_group": "Cc", "property": "Seebeck coefficient against doping and temperature", "of": {"carriers": "electrons"}, "method": {"name": "Boltzmann equation at a constant relaxation time, on r²SCAN's bands with spin–orbit coupling and without rVV10", "program": "The DFT code and BoltzTraP2 26.3.1", "known_error": "In our tests on six undoped semimetals at 300 K, it had the wrong sign in four, and missed the measured coefficients by 9 to 177 μV/K. In later tests with the DFT code on ScAs and WSi₂, whose bands overlap by over 1 eV, it had the right signs, and missed their small coefficients by up to 7 μV/K. Our only test on a doped crystal whose bands overlap by over 0.1 eV in r²SCAN was Cu₃SbSe₄, which is really a semiconductor, and there it missed measured coefficients by up to 340 μV/K."}, "notes": ["BoltzTraP2 interpolated the bands from 755 k-points that symmetry leaves distinct, and misses further points near the edges by about 6 meV.", "Each mass is that of one parabolic band with as many electrons and the same conductivity or Seebeck coefficient. Those are of the electrons alone, and count the undoped crystal's own among them.", "The values without an axis are for grains of all orientations side by side. In so low a symmetry the axes are the conductivity's principal ones, which are found anew at each doping and temperature.", "While one sign of carrier conducts, the coefficient depends on how the relaxation time changes with energy, and not on its length. The second set of values has scattering in proportion to the density of states, which in doped crystals missed measurements by more, nearly always falling short, and sometimes had the wrong sign. Among undoped semimetals it had the measured sign in CoSi, NbP, NbAs, TaAs and ScAs, but on r²SCAN's bands not in Fe₂VAl.", "Doping only moves the Fermi level in the static crystal's bands, which is crude at 10²¹ per cm³. Phonon drag and polarons are left out, and whether the crystal can be so doped or so heated isn't calculated."], "caution": "Some of these results are doubtful; see the notes after them.", "values": {"net_doping_per_cm3": [1e+18, 1e+19, 1e+20, 1e+21], "seebeck_coefficient_microvolt_per_K": {"300 K": [-10, -11, -17, -29], "600 K": [-24, -25, -37, -52], "900 K": [-36, -38, -51, -68]}, "seebeck_coefficient_with_scattering_by_density_of_states_microvolt_per_K": {"300 K": [-21, -22, -28, -5], "600 K": [-37, -37, -40, -13], "900 K": [-43, -43, -44, -21]}, "seebeck_coefficient_by_axis_microvolt_per_K": {"best conducting": {"300 K": [1, 0, -4, -26], "600 K": [-5, -6, -16, -47], "900 K": [-13, -14, -25, -61]}, "second": {"300 K": [-23, -24, -29, -27], "600 K": [-44, -45, -55, -49], "900 K": [-57, -58, -69, -65]}, "third": {"300 K": [-26, -27, -35, -35], "600 K": [-47, -49, -66, -62], "900 K": [-63, -65, -81, -82]}}, "conductivity_over_relaxation_time_1e18_per_ohm_m_s": {"300 K": [33, 33, 35, 110], "600 K": [37, 37, 40, 110], "900 K": [44, 44, 47, 110]}, "conductivity_over_relaxation_time_by_axis_1e18_per_ohm_m_s": {"best conducting": {"300 K": [56, 56, 56, 130], "600 K": [59, 59, 60, 130], "900 K": [66, 66, 68, 130]}, "second": {"300 K": [27, 27, 30, 110], "600 K": [31, 31, 34, 100], "900 K": [37, 38, 41, 100]}, "third": {"300 K": [17, 18, 20, 98], "600 K": [21, 22, 24, 95], "900 K": [28, 28, 31, 93]}}, "undoped_seebeck_coefficient_microvolt_per_K": {"300 K": -10, "600 K": -24, "900 K": -36}, "undoped_seebeck_coefficient_with_scattering_by_density_of_states_microvolt_per_K": {"300 K": -21, "600 K": -37, "900 K": -43}, "undoped_seebeck_coefficient_by_axis_microvolt_per_K": {"best conducting": {"300 K": 1, "600 K": -5, "900 K": -13}, "second": {"300 K": -23, "600 K": -44, "900 K": -56}, "third": {"300 K": -26, "600 K": -47, "900 K": -63}}, "undoped_conductivity_over_relaxation_time_1e18_per_ohm_m_s": {"300 K": 33, "600 K": 37, "900 K": 44}, "undoped_conductivity_over_relaxation_time_by_axis_1e18_per_ohm_m_s": {"best conducting": {"300 K": 56, "600 K": 59, "900 K": 66}, "second": {"300 K": 27, "600 K": 31, "900 K": 37}, "third": {"300 K": 17, "600 K": 21, "900 K": 28}}, "undoped_carriers_of_each_sign_per_cm3": {"300 K": 1.3e+20, "600 K": 1.6e+20, "900 K": 2.1e+20}, "fermi_level_above_the_conduction_band_bottom_eV": {"300 K": [0.24, 0.24, 0.27, 0.54], "600 K": [0.24, 0.24, 0.27, 0.53], "900 K": [0.25, 0.25, 0.28, 0.52]}, "conductivity_mass_in_electron_masses": {"300 K": [0.18, 0.18, 0.19, 0.25], "600 K": [0.2, 0.2, 0.2, 0.26], "900 K": [0.21, 0.21, 0.22, 0.27]}, "seebeck_mass_in_electron_masses": {"300 K": [0.55, 0.55, 0.57, 0.97], "600 K": [0.61, 0.61, 0.64, 0.89], "900 K": [0.69, 0.69, 0.71, 0.84]}, "highest_power_factor_over_relaxation_time_1e10_W_per_m_K2_s": {"300 K": 10, "600 K": 31, "900 K": 50}, "doping_at_that_power_factor_per_cm3": {"300 K": 8e+20, "600 K": 8e+20, "900 K": 9e+20}, "seebeck_coefficient_at_that_power_factor_microvolt_per_K": {"300 K": -33, "600 K": -58, "900 K": -73}, "overlap_of_these_bands_eV": 0.38}, "structure": {"cell": {"a": 7.327, "b": 12.757, "c": 7.386, "beta": 109.32}, "sites": [["Au", "4a", 0, 0.0886, 0], ["Sn", "4a", 0.0102, 0.248, 0.5214], ["Sn", "4a", 0.0296, 0.4201, 0.021], ["As", "4a", 0.3713, 0.0828, 0.1395], ["As", "4a", 0.3955, 0.2514, 0.6383], ["As", "4a", 0.4061, 0.4266, 0.1454]], "relaxed_in": "r²SCAN+rVV10", "starting_structure": "a calculated one from the Alexandria database"}, "ground_state": {"method": "r²SCAN+rVV10", "program": "dft", "energy_above_hull_meV_per_atom": 58, "magnetic_order": "none"}, "notes_on_the_results": {"notes": ["The undoped crystal's own electrons and holes change the coefficient by 10 μV/K or more up to 10²⁰ per cm³ at 300 K, up to 10²⁰ at 600 K and up to 10²⁰ at 900 K, and the second set's often at heavier doping and lower temperature too. Those values hang on the overlap, and on giving electrons and holes the same relaxation time. r²SCAN can close a real gap. HSE06 gives these bands no gap.", "The bands have an overlap of 0.38 eV, against an overlap of 0.33 eV without spin–orbit coupling. A narrow gap or an overlap can change much with the method, and these results with it.", "Within 0.3 eV of their bottom, the conduction bands have minima at a point near k = (0.37, 1, −0.35) (2 valleys, in one spin–orbit branch), at a point near k = (0.37, 1, −0.35) (2 valleys, in one spin–orbit branch, 0.02 eV higher), at a point near k = (0.13, 1, 0.03) (2 valleys, in one spin–orbit branch, 0.16 eV higher) and at a point near k = (0.17, 1, 0.03) (2 valleys, in one spin–orbit branch, 0.18 eV higher). Here k is in the reciprocal axes of the conventional cell. Valleys with a barrier of under 15 meV between them count as one. Where the coupling parts the spins, a valley that is named for a point may lie beside it.", "If the real crystal has a gap, even HSE06 may leave it too narrow or closed, since the structure was relaxed without one, which can move the bonds that set it.", "The undoped values hang on the overlap, and the coefficient above all on the assumption that electrons and holes have the same relaxation time.", "The highest power factor is sought among the dopings of 10¹⁷ to 10²¹ per cm³ that give the coefficient the carriers' own sign, and leave the Fermi level within 0.5 eV of the overlap. At 300, 600 and 900 K its coefficient is under 100 μV/K in size, so the carriers' own conduction of heat would leave a poor thermoelectric."]}, "run_times": {"this_property": ["r²SCAN single point (12 atoms, 30 k-points): 29 s on 4 vCPUs (Intel Xeon).", "r²SCAN single point (12 atoms, 288 k-points): 28 s on 16 vCPUs (Intel Xeon).", "r²SCAN single point with band energies, 3 runs (12 atoms, 135 k-points): from 11 s (bands at 10 k-points) to 27 s (bands at 241 k-points) on 16 vCPUs, summing to 61 s.", "r²SCAN+SOC single point with band energies, 7 runs (12 atoms, 192 k-points): from 2.1 min (bands at 39 k-points) to 4.1 min (bands at 130 k-points) on 16 vCPUs (Intel Xeon), summing to 21 min.", "BoltzTraP2, band interpolation and Boltzmann transport (12 atoms, 18 bands, 755 irreducible k-points): 37 s on 4 vCPUs (Intel Xeon).", "BoltzTraP2, band interpolation and search for valleys (12 atoms, 18 bands, 755 irreducible k-points): 24 s on 4 vCPUs (Intel Xeon).", "Together these used 6.0 vCPU-hours."]}}